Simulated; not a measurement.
{"formula": "KInS2", "space_group": "C2/c", "property": "spin–orbit splittings at the band edges", "method": {"name": "r²SCAN with spin–orbit coupling", "program": "dft", "known_error": "In our tests on 11 semiconductors with no atom heavier than tellurium, r²SCAN's split-off energies were typically 5% under the measured ones (in Carrier and Wei, arXiv:cond-mat/0403409), while its gaps are usually too narrow, and its spin splittings have had only one test against measurement (Sakano et al., arXiv:1205.3005)."}, "notes": ["The bands, and so the gap, were made self-consistent with spin–orbit coupling, with no atom moved.", "The crystal has an inversion, which with time reversal keeps every level twofold, so no band's spins are split.", "The remaining notes are on the crystal's structure and ground state.", "The gap in r²SCAN+rVV10 is typically 20 to 30% too narrow, by our tests."], "values": {"r²SCAN_gap_without_the_coupling_eV": 2.71, "r²SCAN_gap_with_the_coupling_eV": 2.69, "valence_top_at": "Γ", "conduction_bottom_at": "Γ", "valence_spin_splitting_meV": 0, "valence_spin_splitting_coefficient_α_eV_Å": 0, "conduction_spin_splitting_meV": 0, "conduction_spin_splitting_coefficient_α_eV_Å": 0}, "structure": {"cell": {"a": 10.991, "b": 10.99, "c": 14.999, "beta": 101.72}, "sites": [["K", "8f", 0.0412, 0.1966, 0.3819], ["K", "8f", 0.2089, 0.4506, 0.1195], ["In", "8f", 0.0992, 0.1827, 0.6549], ["In", "8f", 0.1497, 0.4309, 0.8479], ["S", "4e", 0, 0.4336, 0.25], ["S", "4e", 0, 0.9536, 0.25], ["S", "8f", 0.0443, 0.3146, 0.9494], ["S", "8f", 0.2008, 0.0627, 0.5522], ["S", "8f", 0.2387, 0.1959, 0.2447]], "relaxed_in": "r²SCAN+rVV10", "starting_structure": "a measured one from the Crystallography Open Database"}, "ground_state": {"method": "r²SCAN+rVV10", "program": "dft", "energy_above_hull_meV_per_atom": 0, "magnetic_order": "none"}, "notes_on_the_results": {"notes": ["Without the coupling, neither edge is a threefold level that lies clear of the other bands, so no split-off energy is given."]}, "run_times": {"this_property": ["r²SCAN single point (32 atoms, 16 k-points): 29 s on 4 vCPUs (Intel Xeon).", "r²SCAN single point (32 atoms, 48 k-points): 11 s on 16 vCPUs (AMD EPYC).", "r²SCAN single point with band energies, 2 runs (32 atoms, 16 k-points): 7 s (bands at 5 k-points) and 29 s (bands at 51 k-points) on 16 vCPUs.", "r²SCAN+SOC single point with band energies (32 atoms, 16 k-points, with a search for the band edges over many further k-points): 32 s on 16 vCPUs (AMD EPYC).", "Together these used 23 vCPU-minutes."]}}